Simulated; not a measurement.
{"formula": "SnSbAs", "space_group": "P3m1", "property": "electric field gradients and quadrupole couplings", "method": {"name": "r²SCAN+rVV10", "program": "dft", "known_error": "In our tests on 74 crystals, 83 quadrupole couplings of various elements lay typically 10% from the measured ones, and within 25% four times in five, though small ones can be far off."}, "notes": ["The gradients are for atoms at rest. Vzz is the tensor's principal value of largest size. A coupling is the size of eQVzz/h, for the isotope's tabulated quadrupole moment Q (Stone, IAEA, INDC(NDS)-0833, 2021).", "Spin–orbit coupling is left out, which can move the gradients at and beside Sn and Sb. In our tests it moved some heavy elements' by next to nothing, and Bi's in Bi₂Se₃ by over half."], "caution": "Some of these results are doubtful; see the notes after them.", "structure": {"cell": {"a": 4.122, "c": 5.166}, "sites": [["Sn", "1a", 0, 0, 0], ["Sb", "1b", "1/3", "2/3", 0.3614], ["As", "1c", "2/3", "1/3", 0.6919]], "relaxed_in": "r²SCAN+rVV10", "starting_structure": "a calculated one from the Alexandria database"}, "values": {"sites": {"Sn": {"Vzz_1e21_V_per_m2": -0.97, "asymmetry": 0.0}, "Sb": {"Vzz_1e21_V_per_m2": 0.62, "asymmetry": 0.0, "isotope": "121Sb", "quadrupole_coupling_size_MHz": 8.11, "highest_NQR_line_MHz": 2.43}, "As": {"Vzz_1e21_V_per_m2": 0.47, "asymmetry": 0.0, "Vzz_axis": "along c", "isotope": "75As", "quadrupole_coupling_size_MHz": 3.55, "highest_NQR_line_MHz": 1.78}}}, "ground_state": {"method": "r²SCAN+rVV10", "program": "dft", "energy_above_hull_meV_per_atom": 120, "magnetic_order": "none"}, "notes_on_the_results": {"notes": ["By Löwdin's projections, As's p orbital along the axis of Vzz holds 1.14 electrons, and the two across it 1.14 each on average. These counts move charge from anions to cations, so they compare only between sites with like neighbours, and to about 0.03 electron. In our tests an imbalance of under 0.2 electron followed the gradient poorly.", "At Sn and Sb, a coarser mesh of k-points may change the gradient by up to a quarter, or by 0.04 × 10²¹ V/m² where it is small."]}, "run_times": {"this_property": ["r²SCAN+rVV10 single point with electric field gradients, 2 runs (3 atoms): 8 s (6,174 k-points) and 26 s (13,122 k-points) on 16 vCPUs (Intel Xeon).", "r²SCAN+rVV10 single point (3 atoms, 3,328 k-points): 38 s on 4 vCPUs (Intel Xeon).", "Together these used 12 vCPU-minutes."]}}